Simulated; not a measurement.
{"formula": "Ba4Sr3Zn", "space_group": "P4/mmm", "property": "plasma frequency and Fermi velocity", "method": {"name": "r²SCAN", "program": "The DFT code and BoltzTraP2 26.3.1", "known_error": "In our tests on 28 metals, its plasma frequencies missed the measured ones by 13% in the median and were mostly too high, most of all in the magnets Fe and FeSn, at 1.7 and 2.6 times the measured."}, "notes": ["BoltzTraP2 interpolated the bands from 364 irreducible k-points. The sums over the Fermi surface are at 300 K, without spin–orbit coupling. The plasma frequency is Drude's, unscreened. All electrons are taken to have one mean free path λ, which isn't calculated. Correlations that make electrons heavier are left out.", "These are the figures of the magnetic order that is given, and can change much with that order.", "The remaining notes are on the crystal's structure and ground state.", "r²SCAN can give a metal moments that are too large, or that the real one lacks, and can choose the wrong order."], "caution": "The crystal's structure or ground state is in some doubt; see the notes after the results.", "values": {"plasma_frequency_eV": 2.01, "rms_fermi_velocity_1e5_m_per_s": 3.5, "resistivity_times_mean_free_path_1e-16_ohm_m2": 46.4, "lowest_plasma_frequency_eV": 0.94, "highest_plasma_frequency_eV": 2.37, "resistivity_times_mean_free_path_along_best_axis_1e-16_ohm_m2": 33.8, "resistivity_times_mean_free_path_along_worst_axis_1e-16_ohm_m2": 184, "spin_polarisation_of_current_percent": 29}, "structure": {"cell": {"a": 4.205, "c": 24.578}, "sites": [["Ba", "2g", 0, 0, 0.1399], ["Ba", "2g", 0, 0, 0.4223], ["Sr", "1c", 0.5, 0.5, 0], ["Sr", "2h", 0.5, 0.5, 0.2782], ["Zn", "1d", 0.5, 0.5, 0.5]], "relaxed_in": "r²SCAN", "starting_structure": "a calculated one from the Alexandria database"}, "ground_state": {"method": "r²SCAN", "program": "dft", "energy_above_hull_meV_per_atom": 7, "magnetic_order": "ferromagnetic", "kind_of_order_is_decided_in_this_method": false}, "notes_on_the_results": {"notes": ["The plasma frequency is 2.37 eV in the ab plane and 0.94 along c, with a root mean square of 2.01.", "The resistivity times λ is 33.8 × 10⁻¹⁶ Ω m² in the ab plane and 184 along c, with a harmonic mean of 46.4.", "The mean plasma frequency is 1.62 eV for the majority spin and 1.20 eV for the minority spin, which add in squares. In these sums the two spins have 0.35 and 0.33 states per eV and atom, with root-mean-square velocities of 3.92 and 3.00 × 10⁵ m/s. With one relaxation time, the current's spin polarisation is 29%, in favour of the majority spin.", "The remaining notes are on the crystal's structure and ground state.", "The magnetic order is undecided, since a rougher run with opposed spins, which are slight within the atomic spheres, ended near or below parallel spins and wasn't followed up."]}, "run_times": {"this_property": ["r²SCAN single point with band energies, 7 runs (8 atoms, 196 k-points, spin-polarised): from 28 s (bands at 30 k-points) to 1.9 min (bands at 320 k-points) on 16 vCPUs (AMD EPYC), summing to 7.7 min.", "BoltzTraP2, band interpolation and Boltzmann transport, 4 runs (8 atoms): from 5 s (17 bands, 63 irreducible k-points) to 9 s (18 bands, 364 irreducible k-points) on 4 vCPUs (AMD EPYC), summing to 27 s.", "Together these used 2.1 vCPU-hours."]}}